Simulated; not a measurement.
{"formula": "Mn3Cr3V2O16", "space_group": "P1", "property": "refractive index and optical absorption", "method": {"name": "r²SCAN+U by independent particles, moved to HSE06's gap, without excitons, local fields, phonons or spin–orbit coupling", "program": "dft", "known_error": "We have no test on magnets, and in our tests on 54 other crystals with direct gaps over 1.2 eV, it missed the refractive index measured below the gap by 3% on average."}, "notes": ["HSE06 can hold up moments and open a false gap in a compound that is really a metal, as many with one d electron or a mixed valence are.", "The onsets share the error of HSE06's gap. In our tests on 44 magnetic insulators of 3d metals, HSE06 missed the measured gap, mostly an edge of absorption, by 0.7 eV on average, and was usually too wide.", "Coordinates of k are in the reciprocal axes of the conventional cell.", "The remaining notes are on the crystal's structure and ground state.", "In our tests on oxides, the gap in r²SCAN with a U missed measured ones by 0.5 eV on average, and was about as often too wide as too narrow.", "r²SCAN+U can choose the wrong magnetic order, or give one to a crystal that really has none."], "caution": "Some of these results are doubtful; see the notes after them.", "structure": {"cell": {"a": 5.753, "b": 5.76, "c": 8.729, "alpha": 89.15, "beta": 89.69, "gamma": 60.43}, "sites": [["Mn", "1a", 0, 0, 0], ["Mn", "1a", 0.1724, 0.1834, 0.5055], ["Mn", "1a", 0.6616, 0.1825, 0.5049], ["Cr", "1a", 0.0135, 0.505, 0.0155], ["Cr", "1a", 0.4909, 0.5141, 0.9985], ["Cr", "1a", 0.6622, 0.6924, 0.5028], ["V", "1a", 0.1661, 0.6904, 0.2945], ["V", "1a", 0.5014, 0.0072, 0.7931], ["O", "1a", 0.0049, 0.0076, 0.3866], ["O", "1a", 0.0087, 0.5279, 0.3871], ["O", "1a", 0.1493, 0.6821, 0.8907], ["O", "1a", 0.1859, 0.1667, 0.888], ["O", "1a", 0.3003, 0.8273, 0.1258], ["O", "1a", 0.3029, 0.3942, 0.1348], ["O", "1a", 0.3478, 0.8825, 0.6303], ["O", "1a", 0.3535, 0.3101, 0.6263], ["O", "1a", 0.4815, 0.5282, 0.3841], ["O", "1a", 0.4916, 0.033, 0.3923], ["O", "1a", 0.6579, 0.1695, 0.8855], ["O", "1a", 0.6581, 0.6973, 0.8836], ["O", "1a", 0.7834, 0.8832, 0.6294], ["O", "1a", 0.8358, 0.3433, 0.6035], ["O", "1a", 0.8378, 0.34, 0.0945], ["O", "1a", 0.8757, 0.8253, 0.1307]], "relaxed_in": "r²SCAN+U (U = 1.7 eV on Mn, 1 eV on Cr and 1 eV on V)", "starting_structure": "a calculated one from the Alexandria database"}, "values": {"refractive_index_at_long_wavelengths": 2.63, "electronic_permittivity": 6.92, "refractive_index_at_589_nm": 3.26, "refractive_index_at_589_nm_by_polarisation": {"along c": 2.72, "nearly perpendicular to the ac plane": 3.01, "at 5° from a": 4.05}, "birefringence_at_long_wavelengths": 0.301, "birefringence_at_589_nm": 1.32, "abbe_number": null, "onset_of_direct_absorption_at_1_per_μm_eV": 1.99, "onset_above_band_gap_eV": 0.05, "onset_of_direct_absorption_at_10_per_μm_eV": 2.13, "direct_absorption_at_589_nm_per_μm": 5.3, "efficiency_of_an_ideal_solar_cell_0.5_μm_thick_by_direct_absorption_percent": 22.3}, "ground_state": {"method": "r²SCAN+U", "program": "dft", "energy_above_hull_meV_per_atom": 99, "magnetic_order": "ferromagnetic"}, "notes_on_the_results": {"notes": ["Every transition is moved up by 1.30 eV, which makes the least direct gap 1.99 eV, as in HSE06. The band gap in HSE06 is 1.94 eV, and without phonons nothing is absorbed between the two.", "The transition across r²SCAN+U's least direct gap, at a point near k = (0, 0.37, −0.09), is forbidden or nearly so: its Kane energy 2|p|²/m is under 0.01 eV. No transition at that point up to 3.0 eV higher has a mean Kane energy of 1 eV.", "The polarisations' onsets lie close together: their spread, from where one reaches 1 per μm to where all do, is 0.05 eV.", "Up to 9 eV, the mean ε₂, smoothed by 0.1 eV, has peaks of 4.1 at 2.8 eV, 6.0 at 4.7 eV, 6.9 at 5.6 eV and 7.1 at 6.9 eV.", "Light of 589 nm lies above the direct gap, so the index there is the real part of a complex one, which we haven't tested and which can change fast with the wavelength. The mean index rises by 0.0732 from 656 to 486 nm, for an Abbe number of 31.0, which doesn't count, since the crystal absorbs at or near those wavelengths.", "The mean indices, the absorption, its onsets and the efficiency are from n and k averaged over the three principal polarisations, whose permittivities are the eigenvalues of the complex tensor. The electronic permittivity is the mean of those eigenvalues in the static limit, and so needn't be the mean index squared. At 589 nm the three polarisations have indices of 2.73, 3.01 and 4.05, and coefficients 4πk/λ of 1.4, 1.7 and 13 per μm. Where the polarisations differ much, a real film or powder can be far from their mean, depending on its grains' size and orientation.", "Sunlight (AM1.5G) offers 16.1 mA/cm² above the band gap of 1.94 eV, of which a film 500 nm thick on a mirror, with no reflection at its front, absorbs 14.8. With only the radiative loss of a perfect absorber with that gap, a film's efficiency would be 22.3%. That is as uncertain as the absorption near the edge.", "The shift exceeds the gap that it corrects, so the strength of the absorption near the edge is uncertain. Where that absorption is strong, the index is uncertain too, even at long wavelengths. In a magnet one shift for all transitions is crude, and those within an ion's own shell, which colour many such crystals, are missing."]}, "run_times": {"this_property": ["HSE06 single point with band energies (24 atoms, 32 k-points, bands at 6 k-points, spin-polarised): 2.1 min on 16 vCPUs (AMD EPYC).", "r²SCAN+U single point with independent-particle optics (24 atoms, 196 k-points, 214 bands, k·p interpolation between the k-points, spin-polarised): 4.5 min on 16 vCPUs (AMD EPYC).", "r²SCAN+U single point with independent-particle optics (24 atoms, 196 k-points, 1 k-point for the optics, 70 empty bands, spin-polarised): 4.1 min on 16 vCPUs (AMD EPYC).", "Together these used 2.8 vCPU-hours."]}}